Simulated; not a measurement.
{"formula": "BiCrS3", "space_group": "P2_1/m", "property": "refractive index and optical absorption", "method": {"name": "r²SCAN+rVV10 by independent particles, moved to HSE06's gap, without excitons, local fields, phonons or spin–orbit coupling", "program": "dft", "known_error": "We have no test on magnets, and in our tests on 54 other crystals with direct gaps over 1.2 eV, it missed the refractive index measured below the gap by 3% on average."}, "notes": ["In a magnet one shift for all transitions is crude, and those within an ion's own shell, which colour many such crystals, are missing. Local fields would lower the index and the absorption most for light polarised perpendicular to its layers. In our tests on four layered semiconductors, that index less the one within the layers was 0.2 to 0.6 too high, so a large birefringence may be half the real one, and a small one many times too small or of the wrong sign. If p, d or f levels of Bi form a band edge, spin–orbit coupling mixes them, which can brighten a weak or forbidden transition, though not one that parity forbids, and can shrink the spread between polarisations.", "Spin–orbit coupling, which is left out, narrows the band gap by an estimated 0.10 eV, and may move the onsets by as much.", "HSE06 can open a false gap in a magnetic chalcogenide, pnictide or intermetallic compound of V, Cr, Fe, Co or Ni that is really a metal, or make a real gap far too wide: in one of our tests three times the measured one.", "The onsets share the error of HSE06's gap. In our tests on 44 magnetic insulators of 3d metals, HSE06 missed the measured gap, mostly an edge of absorption, by 0.7 eV on average, and was usually too wide.", "Coordinates of k are in the reciprocal axes of the conventional cell.", "The remaining notes are on the crystal's structure and ground state.", "Without a U, the gap in r²SCAN+rVV10 of a compound with moments on an open d shell can be several times too narrow.", "r²SCAN+rVV10 can choose the wrong magnetic order, or give one to a crystal that really has none."], "caution": "Some of these results are doubtful; see the notes after them.", "values": {"refractive_index_at_long_wavelengths": 3.26, "electronic_permittivity": 10.6, "refractive_index_at_589_nm": 3.62, "refractive_index_at_589_nm_by_polarisation": {"along b": 3.55, "nearly perpendicular to the bc plane": 3.61, "at 5° from c": 3.7}, "birefringence_at_long_wavelengths": 0.432, "birefringence_at_589_nm": 0.147, "abbe_number": null, "onset_of_direct_absorption_at_1_per_μm_eV": 1.21, "onset_above_band_gap_eV": 0.09, "onset_of_direct_absorption_at_10_per_μm_eV": 1.83, "direct_absorption_at_589_nm_per_μm": 12, "efficiency_of_an_ideal_solar_cell_0.5_μm_thick_by_direct_absorption_percent": 29.8}, "structure": {"cell": {"a": 6.624, "b": 3.685, "c": 8.979, "beta": 90.86}, "sites": [["Bi", "2e", 0.0799, 0.25, 0.2031], ["Cr", "2e", 0.4263, 0.25, 0.8293], ["S", "2e", 0.1256, 0.25, 0.6574], ["S", "2e", 0.443, 0.25, 0.321], ["S", "2e", 0.6994, 0.25, 0.0132]], "relaxed_in": "r²SCAN+rVV10", "starting_structure": "a calculated one from the Alexandria database"}, "ground_state": {"method": "r²SCAN+rVV10", "program": "dft", "energy_above_hull_meV_per_atom": 102, "magnetic_order": "ferromagnetic", "kind_of_order_is_decided_in_this_method": false}, "notes_on_the_results": {"notes": ["Every transition is moved up by 0.45 eV, which makes the least direct gap 1.17 eV, as in HSE06. The band gap in HSE06 is 1.12 eV, and without a phonon or the flip of a spin nothing is absorbed between the two.", "The transition across r²SCAN+rVV10's least direct gap, at a point near k = (0.34, 0, −0.14), is weak: its Kane energy 2|p|²/m is 0.38 eV, as a mean over polarisations. The first transition at that point whose mean Kane energy is 1 eV or more lies 1.42 eV higher.", "Some polarisation reaches 1 per μm at 1.17 eV, and at 1.63 eV all of them do, a spread of 0.46 eV. The first polarisation lies at 6° from a and the last at 11° from c, 71° apart.", "Up to 8 eV, the mean ε₂, smoothed by 0.1 eV, has a peak of 16 at 4.4 eV.", "Light of 589 nm lies above the direct gap, so the index there is the real part of a complex one, which we haven't tested and which can change fast with the wavelength. The mean index rises by 0.1198 from 656 to 486 nm, for an Abbe number of 21.8, which doesn't count, since the crystal absorbs at or near those wavelengths.", "Sunlight (AM1.5G) offers 43.7 mA/cm² above the band gap of 1.12 eV, of which a film 500 nm thick on a mirror, with no reflection at its front, absorbs 39.2. With only the radiative loss of a perfect absorber with that gap, a film's efficiency would be 29.8%.", "The remaining notes are on the crystal's structure and ground state.", "The crystal lies 102 meV per atom above another structure of this formula, one built by analogy with a form of CrSbS₃, in space group Pnma.", "The magnetic order is undecided, since the lowest states are too close to rank with confidence.", "The gap depends on the order: in r²SCAN+rVV10 and on the same k-points, another state, with opposed spins and no net moment, has a gap that is 0.09 eV wider."]}, "run_times": {"this_property": ["HSE06 single point with band energies, 2 runs (10 atoms, 36 k-points, bands at 10 k-points, spin-polarised): 39 to 42 s each on 16 vCPUs (AMD EPYC).", "PBEsol+U single point, 6 runs (10 atoms, 18 k-points, spin-polarised): 4 to 14 s each on 4 vCPUs, summing to 61 s.", "PBEsol+U search for the lowest filling of the orbitals (10 atoms, 18 k-points, spin-polarised, light settings): 9 s on 4 vCPUs (Intel Xeon).", "r²SCAN+rVV10 single point with independent-particle optics (10 atoms, 200 k-points, 100-point k-mesh for the optics, 102 bands, k·p interpolation between the k-points, spin-polarised): 36 s on 16 vCPUs (AMD EPYC).", "r²SCAN+rVV10 single point with independent-particle optics (10 atoms, 200 k-points, 1 k-point for the optics, 25 empty bands, spin-polarised): 28 s on 16 vCPUs (AMD EPYC).", "Together these used 43 vCPU-minutes."]}}